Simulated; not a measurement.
{"formula": "Y6CuSe3S2", "space_group": "C2/m", "property": "orbital make-up of the electronic states", "method": {"name": "r²SCAN, with Löwdin's projections of the states", "program": "our DFT code", "known_error": "In our tests on 61 crystals, our DFT code and VASP agreed within 0.05 eV on a centre and 1 point on a share nine times in ten, but another choice of orbitals often changes a share by 10 to 60% of itself, and typically moves a centre by 0.1 eV, or by 0.3 for an early metal's d and 0.7 for a metal's p."}, "notes": ["Our DFT code projects the states on free atoms' orbitals, made orthogonal by Löwdin's method, and our own script averages over energy, so counts and shares are approximate.", "A shell's centre is the mean energy of the middle 80% of its filled states, over all its element's atoms, and its marks are the means around their 10% and 90% points. Its count includes its share of the bonds, so a formally empty shell has one too.", "Energies are from the Fermi level, and states are counted down to −12 eV, or −17 for Y 4d, Se 4p and S 3p. A shell may have gaps between its marks, so its centre is a mean and needn't be a level. Weight in a distant band can pull a mark far out, and the centre too.", "Densities of states are of both spins, and are converged to about 5%, except beside narrow peaks and in dips. Those at the Fermi level are averaged over about 0.1 eV, so beside a steep edge they take in its tail.", "The rest of the states lies in shells that aren't named, such as most elements' outer s, or in no orbital, as between the atoms. Most metals' empty p shells aren't projected on, so their neighbours' counts and shares take in part of that weight.", "The d shell of Y is wide enough to take in part of the neighbours' states, so its weight in the filled states and at the Fermi level can be too high.", "These states are calculated without spin–orbit coupling, which would split Se 4p."], "values": {"filled_shells": {"Y 4d": {"electrons_per_atom": 2.2, "centre_eV": null, "lower_mark_eV": null, "upper_mark_eV": -0.4}, "Cu 3d": {"electrons_per_atom": 9.6, "centre_eV": -3.48, "lower_mark_eV": -3.7, "upper_mark_eV": -3.4}, "Se 4p": {"electrons_per_atom": 4.6, "centre_eV": -4.81, "lower_mark_eV": -6.0, "upper_mark_eV": -3.8}, "S 3p": {"electrons_per_atom": 4.7, "centre_eV": -5.24, "lower_mark_eV": -6.2, "upper_mark_eV": -4.2}}, "states_at_the_fermi_level_per_eV_per_atom": 0.35, "mean_states_per_eV_per_atom_in_ranges_from_the_fermi_level": {"−1.5 to 0 eV": 0.39, "−0.3 to 0 eV": 0.34, "0 to 0.3 eV": 0.34, "0 to 1.5 eV": 0.48}, "shares_at_the_fermi_level_percent": {"Y 4d": 75, "Se 4p": 6, "S 3p": 2, "Cu 3d": 2, "the rest": 15}, "states_at_the_fermi_level_per_eV_per_atom_of_its_element": {"Y 4d": 0.52, "Cu 3d": 0.072, "Se 4p": 0.085, "S 3p": 0.048}}, "structure": {"cell": {"a": 6.949, "b": 12.019, "c": 7.014, "beta": 109.26}, "sites": [["Y", "4i", 0.2485, 0, 0.7663], ["Y", "8j", 0.24, 0.1632, 0.2321], ["Cu", "2a", 0, 0, 0], ["Se", "2d", 0, 0.5, 0.5], ["Se", "4h", 0, 0.1712, 0.5], ["S", "4g", 0, 0.3343, 0]], "relaxed_in": "r²SCAN", "starting_structure": "a calculated one from the Alexandria database"}, "ground_state": {"method": "r²SCAN", "program": "our DFT code", "energy_above_hull_meV_per_atom": 0, "magnetic_order": "none"}, "notes_on_the_results": {"notes": ["Part of Y 4d lies far down, among the s bands, which pull its lower mark down to −9.5 eV, and can pull its centre too, which comes out at −3.14 eV, so neither is given as a value.", "Within 1.5 eV of the Fermi level the density of states, per eV and atom and averaged over about 0.1 eV, is highest (0.79) at −0.60 eV. It stays above half of that from −1.08 to −0.38 eV. Unaveraged, it is under 0.002, as in a gap or a very light band, from about −3.08 to −1.23 eV."]}, "run_times": {"this_property": ["Our DFT code, r²SCAN single point with density of states (12 atoms, 6×6×6 k-mesh, 1,440-point k-mesh for the density of states): 58 s on 16 vCPUs (AMD EPYC)."]}}